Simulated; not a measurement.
{"series": "A metal's adatom takes a ligand from the terrace and desorbs (the metal and its face: Ru on Ru(0001); the element that it takes: F; the atoms of that element that it already has: 0; its other ligands, which are O atoms: 2)", "what_changes": "the atoms of that element on the cell's terrace", "about": "These values are gathered from the members' own records, and the series may have further members that aren't given here. A pair of members is compared in the methods that have both. The methods disagree on it if two put it in opposite orders, each by more than any stated margin, and it's otherwise too close to tell if one is within that margin. Signs are counted likewise. A percentage is null where the mean size is within the margin. Agreement between methods doesn't show that they're right.", "quantities": [{"quantity": "the barrier to the ligand's uptake, from the lowest earlier minimum, in eV", "methods_and_checks": ["Plane-wave PAW DFT on slabs in the DFT code, with no zero-point terms. A learned potential proposed the structures, r²SCAN+rVV10 converged them, and any other method is a single point on those. This sort of step hasn't been checked against measurements. In a related check of 14 measured bonds of H, O, Cl and I atoms to metals, r²SCAN+rVV10 overbound by a mean 12% (28% in the four with a halogen), where RPBE erred by 5%. RPBE has no dispersion term, so can put a state that dispersion binds, as it does a large adsorbed molecule, far too high. The methods' agreement is therefore also counted without it. Each member's path starts from just one arrangement. So a difference of several tenths of an eV, or as much as a barrier itself, may only reflect the side from which the ligand comes, or a missed path."], "members": [{"member": "1", "note": "Its own record lists a doubt. The barrier counts from before a move of 5.4 Å to the path's start, whose own saddle wasn't located. ", "r²SCAN+rVV10": 0.57, "rev-vdW-DF2": 0.53, "RPBE": 0.45}, {"member": "4", "note": "Only a part of the step has a saddle. It counts from a form of the surface 0.13 eV below the prepared one."}, {"member": "9", "note": "Its own record lists a doubt. It counts from a form of the surface 0.12 eV below the prepared one. The barrier counts from before a move of 1.3 Å to the path's start, whose own saddle wasn't located. Its path ends 0.38 eV above the lowest adsorbed product found. The record shows the path only as far as its first product. ", "r²SCAN+rVV10": 0.26, "rev-vdW-DF2": 0.54, "RPBE": 0.92}], "agreement": {"margin": 0.03, "all methods but RPBE": {"on_each_member's_sign": {"agree": 2, "disagree": 0}, "on_each_pair's_order": {"agree": 0, "disagree": 0, "too_close_to_tell": 1}}, "all methods": {"on_each_member's_sign": {"agree": 2, "disagree": 0}, "on_each_pair's_order": {"agree": 0, "disagree": 1}}, "rev-vdW-DF2 against r²SCAN+rVV10": {"on_each_member's_sign": {"agree": 2, "disagree": 0}, "on_each_pair's_order": {"agree": 0, "disagree": 0, "too_close_to_tell": 1}, "mean_difference": 0.12, "mean_absolute_difference_as_percent_of_the_mean_size": 38.6, "mean_absolute_difference_in_changes_between_members_as_percent_of_their_mean_size": 103.2}, "RPBE against r²SCAN+rVV10": {"on_each_member's_sign": {"agree": 2, "disagree": 0}, "on_each_pair's_order": {"agree": 0, "disagree": 1}, "mean_difference": 0.27, "mean_absolute_difference_as_percent_of_the_mean_size": 94.0, "mean_absolute_difference_in_changes_between_members_as_percent_of_their_mean_size": 251.6}}}, {"quantity": "the reaction energy of the ligand's uptake, to the lowest adsorbed product found, in eV", "methods_and_checks": ["Plane-wave PAW DFT on slabs in the DFT code, with no zero-point terms. A learned potential proposed the structures, r²SCAN+rVV10 converged them, and any other method is a single point on those. This sort of step hasn't been checked against measurements. In a related check of 14 measured bonds of H, O, Cl and I atoms to metals, r²SCAN+rVV10 overbound by a mean 12% (28% in the four with a halogen), where RPBE erred by 5%. RPBE has no dispersion term, so can put a state that dispersion binds, as it does a large adsorbed molecule, far too high. The methods' agreement is therefore also counted without it."], "members": [{"member": "1", "note": "Its own record lists a doubt.", "r²SCAN+rVV10": -0.1, "rev-vdW-DF2": -0.2, "RPBE": -0.4}, {"member": "4", "note": "Its own record lists a doubt. It counts from a form of the surface 0.13 eV below the prepared one.", "r²SCAN+rVV10": -0.16, "rev-vdW-DF2": -0.23, "RPBE": -0.4}, {"member": "9", "note": "Its own record lists a doubt. It counts from a form of the surface 0.12 eV below the prepared one.", "r²SCAN+rVV10": -0.48, "rev-vdW-DF2": -0.34, "RPBE": -0.24}], "agreement": {"margin": 0.03, "all methods but RPBE": {"on_each_member's_sign": {"agree": 3, "disagree": 0}, "on_each_pair's_order": {"agree": 2, "disagree": 0, "too_close_to_tell": 1}}, "all methods": {"on_each_member's_sign": {"agree": 3, "disagree": 0}, "on_each_pair's_order": {"agree": 0, "disagree": 2, "too_close_to_tell": 1}}, "rev-vdW-DF2 against r²SCAN+rVV10": {"on_each_member's_sign": {"agree": 3, "disagree": 0}, "on_each_pair's_order": {"agree": 2, "disagree": 0, "too_close_to_tell": 1}, "mean_difference": -0.01, "mean_absolute_difference_as_percent_of_the_mean_size": 41.9, "mean_absolute_difference_in_changes_between_members_as_percent_of_their_mean_size": 63.2}, "RPBE against r²SCAN+rVV10": {"on_each_member's_sign": {"agree": 3, "disagree": 0}, "on_each_pair's_order": {"agree": 0, "disagree": 2, "too_close_to_tell": 1}, "mean_difference": -0.1, "mean_absolute_difference_as_percent_of_the_mean_size": 105.4, "mean_absolute_difference_in_changes_between_members_as_percent_of_their_mean_size": 142.1}}}, {"quantity": "the desorption energy of the lowest adsorbed product found, in eV", "methods_and_checks": ["Plane-wave PAW DFT on slabs in the DFT code, with no zero-point terms. A learned potential proposed the structures, r²SCAN+rVV10 converged them, and any other method is a single point on those. This sort of step hasn't been checked against measurements. In a related check of 14 measured bonds of H, O, Cl and I atoms to metals, r²SCAN+rVV10 overbound by a mean 12% (28% in the four with a halogen), where RPBE erred by 5%. RPBE has no dispersion term, so can put a state that dispersion binds, as it does a large adsorbed molecule, far too high. The methods' agreement is therefore also counted without it."], "members": [{"member": "1", "note": "Its own record lists a doubt.", "r²SCAN+rVV10": 5.08, "rev-vdW-DF2": 4.65, "RPBE": 3.18}, {"member": "4", "note": "Its own record lists a doubt.", "r²SCAN+rVV10": 4.97, "rev-vdW-DF2": 4.55, "RPBE": 3.07}, {"member": "9", "note": "Its own record lists a doubt.", "r²SCAN+rVV10": 3.89, "rev-vdW-DF2": 3.36, "RPBE": 1.77}], "agreement": {"margin": 0.03, "all methods but RPBE": {"on_each_member's_sign": {"agree": 3, "disagree": 0}, "on_each_pair's_order": {"agree": 3, "disagree": 0}}, "all methods": {"on_each_member's_sign": {"agree": 3, "disagree": 0}, "on_each_pair's_order": {"agree": 3, "disagree": 0}}, "rev-vdW-DF2 against r²SCAN+rVV10": {"on_each_member's_sign": {"agree": 3, "disagree": 0}, "on_each_pair's_order": {"agree": 3, "disagree": 0}, "mean_difference": -0.46, "mean_absolute_difference_as_percent_of_the_mean_size": 9.9, "mean_absolute_difference_in_changes_between_members_as_percent_of_their_mean_size": 9.2}, "RPBE against r²SCAN+rVV10": {"on_each_member's_sign": {"agree": 3, "disagree": 0}, "on_each_pair's_order": {"agree": 3, "disagree": 0}, "mean_difference": -1.97, "mean_absolute_difference_as_percent_of_the_mean_size": 42.5, "mean_absolute_difference_in_changes_between_members_as_percent_of_their_mean_size": 18.5}}}, {"quantity": "the reaction energy, to the product in the gas, in eV", "methods_and_checks": ["Plane-wave PAW DFT on slabs in the DFT code, with no zero-point terms. A learned potential proposed the structures, r²SCAN+rVV10 converged them, and any other method is a single point on those. This sort of step hasn't been checked against measurements. In a related check of 14 measured bonds of H, O, Cl and I atoms to metals, r²SCAN+rVV10 overbound by a mean 12% (28% in the four with a halogen), where RPBE erred by 5%. RPBE has no dispersion term, so can put a state that dispersion binds, as it does a large adsorbed molecule, far too high. The methods' agreement is therefore also counted without it."], "members": [{"member": "1", "note": "Its own record lists a doubt.", "r²SCAN+rVV10": 4.99, "rev-vdW-DF2": 4.45, "RPBE": 2.79}, {"member": "4", "note": "Its own record lists a doubt. It counts from a form of the surface 0.13 eV below the prepared one.", "r²SCAN+rVV10": 4.8, "rev-vdW-DF2": 4.33, "RPBE": 2.67}, {"member": "9", "note": "Its own record lists a doubt. It counts from a form of the surface 0.12 eV below the prepared one.", "r²SCAN+rVV10": 3.41, "rev-vdW-DF2": 3.03, "RPBE": 1.53}], "agreement": {"margin": 0.03, "all methods but RPBE": {"on_each_member's_sign": {"agree": 3, "disagree": 0}, "on_each_pair's_order": {"agree": 3, "disagree": 0}}, "all methods": {"on_each_member's_sign": {"agree": 3, "disagree": 0}, "on_each_pair's_order": {"agree": 3, "disagree": 0}}, "rev-vdW-DF2 against r²SCAN+rVV10": {"on_each_member's_sign": {"agree": 3, "disagree": 0}, "on_each_pair's_order": {"agree": 3, "disagree": 0}, "mean_difference": -0.463, "mean_absolute_difference_as_percent_of_the_mean_size": 10.5, "mean_absolute_difference_in_changes_between_members_as_percent_of_their_mean_size": 10.1}, "RPBE against r²SCAN+rVV10": {"on_each_member's_sign": {"agree": 3, "disagree": 0}, "on_each_pair's_order": {"agree": 3, "disagree": 0}, "mean_difference": -2.07, "mean_absolute_difference_as_percent_of_the_mean_size": 47.0, "mean_absolute_difference_in_changes_between_members_as_percent_of_their_mean_size": 20.3}}}]}